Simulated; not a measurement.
{"formula": "Li2PdO2", "space_group": "Immm", "property": "point defect", "of": {"defect": "interstitial Pd"}, "method": {"name": "DD-RSH-CAM supercell at one k-point, with the atoms held where r²SCAN left them after a search in PBEsol, and corrected for its size", "program": "VASP 6.6.1, with our DFT code for the band gap and the permittivities, and pydefect 0.10.1 for the correction"}, "notes": ["Charges from +4 to −2 were calculated, in a supercell of 80 atoms whose images lie 9.6 Å apart. There, at one mean-value k-point, away from Γ, VASP relaxed 20 defect structures with PBEsol, and then, with r²SCAN, the best at each charge that the defect held. A relaxation stops, often at its first step in the second functional, once it is predicted to gain under 4 meV more in the first or 8 meV in the second, and that gain is counted. One that runs out of steps may have up to 50 meV left. The size correction (after Kumagai and Oba) uses a static permittivity of 5.7 to 14.4 by axis.", "Where Pd has a partly filled d or f shell, its levels are less sure, since its structures and spins come from semilocal functionals, and a hybrid too can misplace such a shell.", "Each charge's spin was chosen at a k-point that splits degenerate levels, and in PBEsol unless another came close there, so a higher one may be the true one. Only its likeliest places were calculated, so a lower one may have been missed. Only the nearest neighbours are listed, so longer bonds may be left out.", "The remaining notes are on the crystal's structure and ground state.", "In our tests on compounds of Rh, Ir, Pd, Pt or Au with oxygen or a halogen, the gap in r²SCAN was typically 30 to 50% narrower than HSE06's, which may itself be too wide."], "caution": "Some of these results are doubtful; see the notes after them.", "values": {"host_band_gap_eV": 4.84, "stable_charges": [2, 1, 0, -1, -2], "transition_levels": [{"charges": "+2/+1", "above_valence_band_eV": 0.98, "below_conduction_band_eV": 3.86}, {"charges": "+1/0", "above_valence_band_eV": 2.69, "below_conduction_band_eV": 2.15}, {"charges": "0/-1", "above_valence_band_eV": 3.25, "below_conduction_band_eV": 1.59}, {"charges": "-1/-2", "above_valence_band_eV": 3.7, "below_conduction_band_eV": 1.15}]}, "structure": {"cell": {"a": 2.991, "b": 3.743, "c": 9.203}, "sites": [["Li", "4i", 0, 0, 0.2992], ["Pd", "2a", 0, 0, 0], ["O", "4j", 0.5, 0, 0.1509]], "relaxed_in": "r²SCAN", "starting_structure": "a measured one from the Crystallography Open Database"}, "ground_state": {"method": "r²SCAN", "program": "our DFT code", "energy_above_hull_meV_per_atom": 0, "magnetic_order": "none"}, "notes_on_the_results": {"notes": ["VASP then ran DD-RSH-CAM on seven of the defect's structures and on the perfect cell, with the atoms held. Those are the states that were stable in r²SCAN or might become so, with any other spin that lay lowest in PBEsol but that neither of the two could hold, and the hybrid hasn't tested any other charge. The valence-band top is the perfect cell's highest level, moved by r²SCAN's step from its k-point to the true top, and the gap of 4.8 eV is DD-RSH-CAM's by our DFT code. DD-RSH-CAM's share of exact exchange falls from 100% at short range to 20% at long range, which is the inverse of the crystal's electronic permittivity, and is half way between at 0.4 Å. Where a band edge is made of d levels whose shell isn't full, DD-RSH-CAM's gap can be far too wide: by 1 to 3 eV in the monoxides from MnO to NiO (Liu et al., 2020, J. Phys.: Condens. Matter 32, 015502). In our tests it is 0.7 eV too wide in TiO₂, whose shell is empty, and in LiCoO₂, whose cobalt has no moment, it is 6.5 eV where HSE06 gives 4.2.", "As the Fermi level rises through the gap, the defect's charge goes from +2 to +1, then 0, then −1, then −2. (+2/+1) lies 0.98 eV above the valence-band top and 3.86 eV below the conduction-band bottom. (+1/0) lies 2.69 eV above the valence-band top and 2.15 eV below the conduction-band bottom. (0/−1) lies 3.25 eV above the valence-band top and 1.59 eV below the conduction-band bottom. (−1/−2) lies 3.70 eV above the valence-band top and 1.15 eV below the conduction-band bottom.", "Counting from the valence-band top, the study from r²SCAN's energies, in HSE06's gap of 3.2 eV, has (+2/+1) at 0.71 eV; (+1/0) at 1.84 eV; (0/−1) at 2.33 eV; (−1/−2) at 2.81 eV. That puts (+2/+1) 2.48 eV, (+1/0) 1.36 eV, (0/−1) 0.87 eV and (−1/−2) 0.39 eV below HSE06's conduction-band bottom.", "At a charge of +2, with two unpaired electrons and 53% of the atoms' spin on one Pd, it has 4 O at 2.20 to 2.56 Å, 2 Li at 2.25 Å and 4 Pd at 2.55 Å. At a charge of +1, with one unpaired electron and 69% of the atoms' spin on one Pd, it has 2 Li at 2.20 Å, 4 O at 2.49 Å and 4 Pd at 2.56 Å. At a charge of 0, it has 2 Li at 2.19 Å, 2 Pd at 2.45 Å and 4 O at 2.57 Å. At a charge of −1, with one unpaired electron and 71% of the atoms' spin on one Pd, it has 4 Li at 2.28 to 2.61 Å, 2 Pd at 2.45 Å and 2 O at 2.57 Å, and one Pd atom has moved 0.7 Å away from it. At a charge of −2, with two unpaired electrons and 70% of the atoms' spin on two Pd, it has 4 Li at 2.33 to 2.53 Å, 2 Pd at 2.47 Å and 4 O at 2.77 Å.", "In r²SCAN another spin lay about as low at a charge of −1. The hybrid may not have been run with that spin, so such a charge may be more stable than it seems here.", "In the study in r²SCAN, the last electron at a charge of −2 is bound hardly more deeply, if at all, than one that traps itself in the perfect crystal, which gains 0.45 eV with its self-interaction avoided. So it may belong or pass to the host, and that charge may not be stable."], "on_the_method": {"known_error": "This sort of defect wasn't checked systematically, but donors' levels deeper than 0.1 eV were 0.4 eV from measured ones on average, and anion vacancies' 0.2 eV."}}, "run_times": {"this_property": ["Our DFT code, r²SCAN DFPT permittivity and Born charges with their ground state (5 atoms, 320 k-points, further k-points of its own for the field's response): 23 s on 4 vCPUs (AMD EPYC).", "Our DFT code, RPA@r²SCAN dielectric matrix at one q-point with its ground state (5 atoms, 9 k-points, 462 empty bands, 150 eV screening cutoff): 3 s on 4 vCPUs (Intel Xeon).", "Our DFT code, DD-RSH-CAM single point (5 atoms, 243 k-points): 27 s on 16 vCPUs (Intel Xeon).", "Our DFT code, DD-RSH-CAM's screened stand-in single point with band energies (5 atoms, 243 k-points, bands at 6 k-points): 41 s on 16 vCPUs (Intel Xeon).", "Our DFT code, r²SCAN single point (5 atoms, 200 k-points): 5 s on 4 vCPUs (AMD EPYC).", "Our DFT code, HSE06 single point with band energies (5 atoms, 243 k-points, bands at 6 k-points): 20 s on 16 vCPUs (AMD EPYC).", "Our DFT code, r²SCAN single point with band energies (5 atoms, 384 k-points, bands at 4 k-points): 7 s on 4 vCPUs (AMD EPYC).", "Our DFT code, r²SCAN DFPT Γ-point phonons, permittivity and Born charges with their ground state (5 atoms, 320 k-points, further k-points of its own for the field's response): 16 s on 16 vCPUs (AMD EPYC).", "pydefect, finite-size charge corrections, 30 runs: 2 to 4 s each on 4 vCPUs (AMD EPYC), summing to 93 s.", "Its runs, timed or not, include those on the perfect crystal, and the semilocal search for the defect's structures."]}}